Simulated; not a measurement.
{"formula": "AgAuCd2", "space_group": "Fm-3m", "property": "electron–phonon coupling and superconductivity", "method": {"name": "An attempt at harmonic phonons and their coupling to the electrons by linear response in r²SCAN, without spin–orbit coupling", "program": "dft", "known_error": "In our tests, several metals that have been made had an imaginary phonon in PBEsol, and of the 48 that didn't, three had one in r²SCAN."}, "structure": {"cell": {"a": 6.691}, "sites": [["Ag", "4a", 0, 0, 0], ["Au", "4b", 0.5, 0.5, 0.5], ["Cd", "8c", 0.25, 0.25, 0.25]], "relaxed_in": "r²SCAN", "starting_structure": "a measured one from the Crystallography Open Database"}, "values": {"electron_phonon_coupling_lambda": null, "superconducting_temperature_K": null}, "ground_state": {"method": "r²SCAN", "program": "dft", "energy_above_hull_meV_per_atom": 3, "magnetic_order": "none"}, "notes_on_the_results": {"notes": ["No value is given. In r²SCAN it has an imaginary harmonic phonon, of 2.3i meV at q = (1, 0, 0) in the reciprocal axes of the cell that is given. The crystal may distort, or be held by its atoms' own motion, or the functional may be wrong. A mode this small can also come from too few k-points. Over the two modes of that frequency, Cd has 43% of the atoms' mean square displacement, Ag 31% and Au 26%. Of the mean square motion between Cd and its nearest neighbours (Au and Ag), nearly all is across the bonds. Spin–orbit coupling is left out, which may matter with Au."]}, "run_times": {"this_property": ["r²SCAN single point (4 atoms, 5×5×5 k-mesh): 5 s on 4 vCPUs (Intel Xeon).", "r²SCAN relaxation, 2 runs (4 atoms, 3 steps): 8 s (8×8×8 k-mesh) and 15 s (14×14×14 k-mesh) on 4 vCPUs (Intel Xeon).", "r²SCAN DFPT electron–phonon coupling with its ground state, Boltzmann resistivity and Eliashberg equations, completed despite an imaginary phonon (4 atoms, 432 k-points, 16-point q-mesh, 16,000-point fine k- and q-mesh): 6.6 min on 16 vCPUs (AMD EPYC).", "Together these used 1.8 vCPU-hours."]}}